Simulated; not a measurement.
{"formula": "NaTlMoBr6", "space_group": "P-31c", "property": "relaxed structure and formation energy", "method": {"name": "r²SCAN+U+rVV10 (U = 2.7 eV on Mo)", "program": "our DFT code", "known_error": "On oxides and halides with a U in our tests, it missed measured formation enthalpies by 0.03 eV per atom and volumes by 2% on average. Its competing phases and elements may have used any of our builds. Put on one zero, their energies agreed within 0.13 meV per atom in nine of ten, but about one magnetic run in fifty ended in another state."}, "notes": ["A learned potential took the relaxation's first steps, and DFT finished it. No distortion of lower symmetry was looked for, except any that an order of spins or orbitals brings, so the crystal may be unstable against one.", "The values with spin–orbit coupling rest on a further run, with no atom moved and the spins started along c. All the others leave it out. In our tests on six compounds, our DFT code and VASP differed by 0.01 eV per atom on average in the coupling's effect on the formation energy.", "The hull is built from a list of measured and predicted phases of these elements, in the same method. Most of those were relaxed by a learned potential and then loosely by DFT, which in a few left the potential's cell as it was.", "The energies of the metals with a U, and of O₂, F₂ and Cl₂, each have a shift that is fitted to measured formation enthalpies.", "The formation energy is relative to bcc Na, hcp Tl, Mo's fitted energy and solid Br₂.", "Our list of phases has no other structure of this formula, so none was compared.", "r²SCAN+U+rVV10 can choose the wrong magnetic order, or give one to a crystal that really has none."], "caution": "Some of these results are doubtful; see the notes after them.", "structure": {"cell": {"a": 7.194, "c": 12.134}, "sites": [["Na", "2c", "1/3", "2/3", 0.25], ["Tl", "2a", 0, 0, 0.25], ["Mo", "2d", "2/3", "1/3", 0.25], ["Br", "12i", 0.0358, 0.3731, 0.6242]], "relaxed_in": "r²SCAN+U+rVV10 (U = 2.7 eV on Mo)", "before_relaxation": {"source": "a calculated one from the Alexandria database", "space_group": "P-31c", "cell": {"a": 7.377, "c": 13.381}, "sites": [["Na", "2c", "1/3", "2/3", 0.25], ["Tl", "2b", 0, 0, 0], ["Mo", "2d", "2/3", "1/3", 0.25], ["Br", "12i", 0.0428, 0.3929, 0.6382]]}}, "values": {"formation_energy_eV_per_atom": -1.011, "energy_above_hull_meV_per_atom": 26, "band_gap_eV": 0.66, "gap_is_direct": false, "least_direct_gap_eV": 0.69, "density_g_per_cm3": 4.9, "volume_Å3_per_atom": 30.21, "magnetic_order": "antiferromagnetic", "kind_of_order_is_decided_in_this_method": true, "net_moment_μB_per_formula_unit": 0.0, "formation_energy_with_spin_orbit_eV_per_atom": -0.994, "band_gap_with_spin_orbit_eV": 0.66, "dimensions_of_bonding": 2, "is_polar": false, "nearest_neighbours_Å": {"Mo–Br": 2.62, "Na–Br": 2.95, "Tl–Br": 2.99}, "neighbours": {"Na": "6 Br at 2.95 Å [NaBr₆ octahedron, angles 78 to 96°]", "Tl": "6 Br at 2.99 Å [TlBr₆ octahedron, angles 78 to 96°]", "Mo": "6 Br at 2.62 Å [MoBr₆ octahedron]", "Br": "1 Mo at 2.62 Å, 1 Na at 2.95 Å and 1 Tl at 2.99 Å"}, "lowest_mixture_of_other_formulas": [{"formula": "MoBr3", "space_group": "R-3", "share_of_atoms": 0.444, "formation_energy_eV_per_atom": -0.895, "structure_is_by_analogy": true}, {"formula": "NaBr", "space_group": "Fm-3m", "share_of_atoms": 0.222, "formation_energy_eV_per_atom": -1.8, "structure_is_from": "the Materials Project"}, {"formula": "Tl2Br3", "space_group": "C2/c", "share_of_atoms": 0.185, "formation_energy_eV_per_atom": -0.826, "structure_is_from": "the Materials Project"}, {"formula": "TlBr3", "space_group": "C2/m", "share_of_atoms": 0.148, "formation_energy_eV_per_atom": -0.577, "structure_is_by_analogy": true}], "energy_above_that_mixture_meV_per_atom": 26}, "notes_on_the_results": {"notes": ["The crystal's relaxation moved far from the starting structure.", "Through its 6 Br, Na shares edges with 3 Tl and 3 Mo. Through its 6 Br, Tl shares edges with 3 Na and 3 Mo. Through its 6 Br, Mo shares edges with 3 Na and 3 Tl.", "The strongest bonds, judged by their lengths, form layers, and the shortest contact between those is Br–Br at 3.69 Å.", "Occupations of the d shells' natural orbitals, out of 1 for each spin, with U = 2.7 eV on Mo: Mo, majority 0.97 × 3, 0.40 × 2 and minority 0.31 × 2, 0.10 × 3.", "The band gap is indirect, from a point near k = (0.25, −0.04, 0.5) to L. At their nearest, the two edges' k-points lie 0.28 Å⁻¹ apart. The least direct gap lies at a point near k = (0.31, −0.16, 0.23). Here k is in the reciprocal axes of the conventional cell.", "The gap in r²SCAN+U+rVV10 may be too narrow, but a U on Mo or W can also open a gap in a crystal that is really a metal."]}, "run_times": {"relaxation_and_ground_state": ["The learned potential PET-MAD, first guess at the structure, which DFT may not use (18 atoms): 17 s on 4 vCPUs (AMD EPYC).", "Our DFT code, r²SCAN+U+rVV10 single point, 20 runs (spin-polarised): from 11 s (18 atoms, 32 k-points) to 3.8 min (36 atoms, 50 k-points, light settings) on 16 vCPUs, summing to 18 min.", "Our DFT code, r²SCAN+U+rVV10 single point, 7 runs (18 atoms): from 36 s to 58 s (both of those: 16 k-points, spin-polarised) on 4 vCPUs (Intel Xeon), summing to 6.1 min.", "Our DFT code, r²SCAN+U+rVV10 search for the lowest filling of the orbitals, 2 runs (18 atoms, spin-polarised, light settings): 95 s (4 k-points) and 22 min (2×2×2 k-mesh) on 4 vCPUs (Intel Xeon).", "Our DFT code, r²SCAN+U+rVV10 relaxation, 5 runs (18 atoms, spin-polarised): from 19 s (32 k-points, 2 steps) to 5.2 min (48 k-points, 26 steps) on 16 vCPUs, summing to 8.6 min.", "Our DFT code, r²SCAN+U+rVV10 single point with band energies, 4 runs (18 atoms, spin-polarised): from 37 s (24 k-points, bands at 15 k-points) to 2.3 min (75 k-points, bands at 159 k-points) on 16 vCPUs, summing to 5.8 min.", "Our DFT code, r²SCAN+U+rVV10+SOC single point with band energies (18 atoms, 24 k-points, bands at 15 k-points): 73 s on 16 vCPUs (Intel Xeon).", "Together these used 11 vCPU-hours."]}}